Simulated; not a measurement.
{"material": "Pnma GdGaO₃(001) on Fm-3m PoO₂(110)", "family": "junctions of semiconductors and insulators", "design": {"substrate": "PoO2", "film": "GdGaO3", "fit": 1}, "method": "One abrupt interface between two stoichiometric slabs in vacuum, at 0 K, with the film strained to the substrate. Indices are on the axes of each space group's standard setting. Each crystal was relaxed beforehand in r²SCAN+rVV10 in VASP. The learned potential PET-MAD ranked its faces and endings, and with D3 chose the arrangement, and but for magnetic metals and some other magnets set the film's thinning and inner displacements and each slab's far face, which DFT holds as they are. r²SCAN+rVV10 in our DFT code (PAW, 480 eV, dipole correction) relaxed up to 6 Å on each side of the interface, and the same atoms of each slab alone, for up to three pairs of endings. The values are those of the pair with the highest work of separation less the cost of its two cuts, which is the potential's less what the bare slabs gain in DFT. The reported slabs, the bulk crystals' edges and the bulk crystals' site potentials ran on our DFT code's version 0.2.0. Band edges are those of the unstrained bulk crystals in HSE06, plus any spin–orbit shift, lined up by the atoms' potentials in each slab's middle, and followed to the interface along any field there. The spin–orbit shifts of PoO₂ are HSE06's own, on that build. They're how far the whole zone's edges move, against the mean potential, when the coupling is turned on. The spin–orbit shifts of GdGaO₃ are from r²SCAN in VASP.", "check_against_measurements": {"summary": "The valence offsets were compared with published measurements on 103 pairs, whatever face was measured, and the conduction offsets on 40, many of them derived from measured gaps. They were 0.91 and 0.93 eV off (root mean square). Half of the valence offsets were within 0.38 eV, but 19 missed by over 1 eV, and the worst by 3.9 eV. Sorted afterwards, those with a face that is said to be made neutral by a partly filled plane, or with a warning of a field, did no better than predicting no change, and those with a gap of over 6 eV were about 1.2 eV off. The work and the dipole are unchecked. About a fifth of the library was added after this comparison: most of its magnets, ordered alloys and semimetals, every crystal of over 24 atoms, and those with Pr, Nd or a noble gas.", "properties": {"valence offset": {"bar": "missed, with a mean error in a change of 0.92 eV, against a bar of 0.35 and 1.76 for predicting no change", "least_change_taken_as_resolved": "0.95 eV"}, "conduction offset": {"bar": "missed, with a mean error in a change of 0.70 eV, against a bar of 0.35 and 1.42 for predicting no change", "least_change_taken_as_resolved": "0.95 eV"}}}, "known_limit": "Where our DFT code holds a lanthanide's 4f shell in the core, it uses pslibrary's PAW files with an added f projector. That projector was set by agreement with VASP, so a repeat in VASP isn't wholly independent. Our DFT code often warns that a k-mesh, which is shifted off Γ, lacks the crystal's symmetry. For 107 bulk crystals with that warning, the HSE06 gaps were within 0.1 eV of VASP's. Its effect on the slabs is untested.", "warnings": ["The 4f electrons of Gd are held in the core, as for a trivalent atom, by pslibrary's PAW files with an added f projector that was set by agreement with VASP.", "Nothing tests how far the two crystals would react in time, or whether this interface could be grown. Other faces, endings or oxygen contents can give very different values."], "caution": "Some of these results are doubtful; see the notes after them.", "substrate": {"formula": "PoO2", "space_group": "Fm-3m", "lattice_lengths_A": [5.439, 5.439, 5.439], "face": "(110)", "cells_in_the_ending": 1, "outer_planes_before_relaxing": "PoO₂, PoO₂ at 1.9 Å", "on_the_relaxed_bare_face": "each element's outermost atom lies at a depth of 0.0 Å for O and 0.3 Å for Po", "hse06_gap_eV": 1.88, "r2scan_rvv10_gap_without_spin_orbit_coupling_eV": 1.92, "spin_orbit_coupling_included": true, "bare_ionisation_energy_eV": 5.7, "bare_electron_affinity_eV": 3.82}, "film": {"formula": "GdGaO3", "space_group": "Pnma", "lattice_lengths_A": [5.528, 7.578, 5.285], "face": "(001)", "cells_in_the_ending": 1, "outer_planes_before_relaxing": "O₂, O at 0.5 Å, Gd₂Ga₂ at 1.0 Å, O at 1.6 Å", "on_the_relaxed_bare_face": "each element's outermost atom lies at a depth of 0.0 Å for O, 0.8 Å for Gd and 0.9 Å for Ga", "note": "The lattice lengths are the unstrained crystal's, and the bare levels the strained film's.", "hse06_gap_eV": 5.82, "r2scan_rvv10_gap_without_spin_orbit_coupling_eV": 4.77, "spin_orbit_coupling_included": true, "bare_ionisation_energy_eV": 7.52, "bare_electron_affinity_eV": 1.7}, "fit": "1 cell of GdGaO₃(001) on 2 of PoO₂(110), with [100] along [001], in 41.8 Å² and 130 atoms; the film is strained by +1.5% and −1.6% in the plane and +0.1% along its normal", "values": {"valence_offset_eV": -0.39, "conduction_offset_eV": 3.55, "work_of_separation_J_per_m2": 1.4, "shortest_distance_across_A": 2.28, "interface_dipole_eV": 1.43, "alignment": "straddling (type I), with the lower conduction edge in PoO₂ and the higher valence edge in PoO₂"}, "standard_errors": {}, "definitions": {"valence_offset_eV": "The film's valence edge less the substrate's.", "conduction_offset_eV": "The film's conduction edge less the substrate's.", "work_of_separation_J_per_m2": "The energy to part the interface into two relaxed slabs, with the film still strained.", "shortest_distance_across_A": "The shortest distance between an atom of the substrate and one of the film.", "interface_dipole_eV": "How far joining raises the film's levels against the substrate's, from where a common vacuum level puts them."}, "search": ["the learned potential PET-MAD, with D3's dispersion, relaxed 32 placings, and has a work of separation of 1.49 J/m² for this one", "PoO₂ ends, before relaxing and in one cell of its face, in PoO₂, PoO₂ at 1.9 Å", "GdGaO₃ ends, before relaxing and in one cell of its face, in O₂, O at 0.5 Å, Gd₂Ga₂ at 1.0 Å, O at 1.6 Å", "the potential has no spin, and was given Y in place of Gd"], "other_endings": [], "bonding": "shortest distance across 2.28 Å (O–Po, the film's atom first); contacts within 1.17 times their covalent radii and 0.7 Å of both atoms' shortest: O–Po 4.8 per nm² at 2.28–2.32 Å, Gd–O 7.2 per nm² at 2.31–2.51 Å", "structure": {"cell_A": [[0.0, 5.439, 0.0], [-7.692, 0.0, 0.0], [0.0, 0.0, 50.4]], "symbols": "Po O O Po O O Po O O Po O O Po O O Po O O Po O O Po O O Po O O Po O O Po O O Po O O Po O O Po O O Po O O Po O O Po O O Po O O Po O O Po O O O O O Gd Ga Ga Gd O O O O O O Gd Ga Ga Gd O O O O O O Gd Ga Ga Gd O O O O O O Gd Ga Ga Gd O O O O O O Gd Ga Ga Gd O O O O O O Gd Ga Ga Gd O O O O O O Gd Ga Ga Gd O O O", "substrate_atoms": 60, "positions_from_the_learned_potential_A": [[-2.07, 2.74, 6.95], [-3.75, 4.15, 6.76], [-3.82, 1.48, 6.86], [-3.79, 0.02, 8.44], [-1.93, 1.29, 8.55], [-1.92, 3.96, 8.63], [-1.69, 2.72, 10.81], [-3.9, 4.07, 10.79], [-3.91, 1.35, 10.76], [-3.85, 5.44, 12.62], [-1.92, 1.36, 12.62], [-1.92, 4.08, 12.62], [-1.92, 2.72, 14.54], [-3.85, 4.08, 14.54], [-3.85, 1.36, 14.54], [-3.85, 0.0, 16.47], [-1.92, 1.36, 16.47], [-1.92, 4.08, 16.47], [-1.92, 2.72, 18.39], [-3.85, 4.08, 18.39], [-3.85, 1.36, 18.39], [-3.82, 0.08, 20.27], [-2.08, 1.42, 20.32], [-1.9, 4.03, 20.48], [-2.06, 2.82, 22.18], [-3.9, 3.86, 22.31], [-3.82, 1.18, 22.31], [-3.7, 0.08, 24.16], [-2.37, 1.5, 24.86], [-1.92, 4.56, 23.63], [-5.92, 2.74, 6.95], [-7.6, 4.15, 6.76], [-7.67, 1.48, 6.86], [-7.64, 0.02, 8.44], [-5.78, 1.29, 8.55], [-5.76, 3.96, 8.63], [-5.54, 2.72, 10.81], [-0.06, 4.07, 10.79], [-0.07, 1.35, 10.76], [-7.69, 5.44, 12.62], [-5.77, 1.36, 12.62], [-5.77, 4.08, 12.62], [-5.77, 2.72, 14.54], [-7.69, 4.08, 14.54], [-7.69, 1.36, 14.54], [-7.69, 0.0, 16.47], [-5.77, 1.36, 16.47], [-5.77, 4.08, 16.47], [-5.77, 2.72, 18.39], [-7.69, 4.08, 18.39], [-7.69, 1.36, 18.39], [-7.48, 5.41, 20.26], [-5.74, 1.28, 20.22], [-5.86, 4.07, 20.31], [-5.79, 2.67, 22.61], [-7.63, 3.91, 22.45], [-7.53, 1.13, 22.34], [-7.66, 5.31, 24.07], [-5.69, 1.64, 24.47], [-5.85, 4.16, 24.19], [-4.06, 1.91, 43.64], [-7.56, 1.91, 43.64], [-1.97, 0.23, 43.2], [-5.81, 2.96, 42.87], [-0.08, 0.26, 42.72], [-3.85, 0.26, 42.72], [-1.97, 2.52, 42.84], [-5.82, 5.26, 42.53], [-3.49, 3.96, 41.78], [-0.45, 3.96, 41.77], [-3.53, 1.18, 41.06], [-0.42, 1.18, 41.08], [-5.82, 2.62, 40.72], [-1.97, 5.21, 40.29], [-0.06, 2.85, 40.17], [-3.88, 2.86, 40.16], [-5.81, 0.44, 40.07], [-1.97, 3.04, 39.61], [-4.33, 4.46, 39.11], [-7.28, 4.44, 39.1], [-4.32, 1.77, 38.58], [-7.33, 1.72, 38.59], [-1.97, 0.29, 38.06], [-5.81, 3.16, 37.62], [-0.04, 0.11, 37.53], [-3.88, 0.11, 37.53], [-1.95, 2.5, 37.44], [-5.79, 5.37, 36.99], [-3.44, 3.9, 36.48], [-0.44, 3.94, 36.46], [-3.44, 1.18, 35.93], [-0.44, 1.22, 35.95], [-5.79, 2.66, 35.42], [-1.95, 5.22, 34.97], [-0.04, 2.83, 34.88], [-3.88, 2.83, 34.88], [-5.81, 0.44, 34.79], [-1.97, 3.01, 34.34], [-4.32, 4.49, 33.83], [-7.32, 4.44, 33.82], [-4.32, 1.77, 33.29], [-7.33, 1.72, 33.3], [-1.97, 0.29, 32.77], [-5.81, 3.16, 32.33], [-0.04, 0.11, 32.24], [-3.88, 0.11, 32.23], [-1.95, 2.5, 32.14], [-5.79, 5.37, 31.7], [-3.46, 3.89, 31.3], [-0.44, 3.9, 31.29], [-3.45, 1.26, 30.67], [-0.44, 1.25, 30.66], [-5.8, 2.65, 30.11], [-1.95, 5.19, 29.81], [-0.03, 2.83, 29.55], [-3.88, 2.84, 29.58], [-5.81, 0.47, 29.51], [-1.96, 3.02, 29.05], [-4.09, 4.63, 28.93], [-7.51, 4.61, 28.91], [-4.24, 1.88, 27.8], [-7.33, 1.87, 27.81], [-1.93, 0.41, 27.56], [-5.78, 3.02, 26.36], [-0.03, 0.0, 27.27], [-3.87, 0.04, 27.3], [-1.98, 2.62, 26.8], [-5.81, 5.24, 26.94], [-3.6, 4.06, 26.09], [-0.29, 3.97, 26.04]], "relaxed_positions_A": [[-2.07, 2.74, 6.95], [-3.75, 4.15, 6.76], [-3.82, 1.48, 6.86], [-3.79, 0.02, 8.44], [-1.93, 1.29, 8.55], [-1.92, 3.96, 8.63], [-1.69, 2.72, 10.81], [-3.9, 4.07, 10.79], [-3.91, 1.35, 10.76], [-3.85, 5.44, 12.62], [-1.92, 1.36, 12.62], [-1.92, 4.08, 12.62], [-1.92, 2.72, 14.54], [-3.85, 4.08, 14.54], [-3.85, 1.36, 14.54], [-3.85, 0.0, 16.47], [-1.92, 1.36, 16.47], [-1.92, 4.08, 16.47], [-1.92, 2.72, 18.39], [-3.85, 4.08, 18.39], [-3.85, 1.36, 18.39], [-3.87, 0.07, 20.3], [-2.05, 1.44, 20.31], [-1.84, 4.04, 20.45], [-2.03, 2.84, 22.16], [-3.89, 3.83, 22.18], [-3.87, 1.16, 22.26], [-3.72, 0.08, 24.18], [-2.44, 1.56, 24.85], [-1.93, 4.61, 23.55], [-5.92, 2.74, 6.95], [-7.6, 4.15, 6.76], [-7.67, 1.48, 6.86], [-7.64, 0.02, 8.44], [-5.78, 1.29, 8.55], [-5.76, 3.96, 8.63], [-5.54, 2.72, 10.81], [-0.06, 4.07, 10.79], [-0.07, 1.35, 10.76], [-7.69, 5.44, 12.62], [-5.77, 1.36, 12.62], [-5.77, 4.08, 12.62], [-5.77, 2.72, 14.54], [-7.69, 4.08, 14.54], [-7.69, 1.36, 14.54], [-7.69, 0.0, 16.47], [-5.77, 1.36, 16.47], [-5.77, 4.08, 16.47], [-5.77, 2.72, 18.39], [-7.69, 4.08, 18.39], [-7.69, 1.36, 18.39], [-7.53, 5.43, 20.28], [-5.73, 1.31, 20.2], [-5.85, 4.12, 20.3], [-5.77, 2.65, 22.55], [-7.64, 3.88, 22.41], [-7.52, 1.11, 22.28], [-7.64, 5.27, 24.05], [-5.66, 1.65, 24.43], [-5.83, 4.18, 24.1], [-4.05, 1.93, 43.68], [-7.56, 1.93, 43.68], [-1.96, 0.25, 43.24], [-5.8, 2.97, 42.9], [-0.08, 0.28, 42.76], [-3.84, 0.28, 42.76], [-1.96, 2.53, 42.88], [-5.81, 5.28, 42.56], [-3.48, 3.98, 41.82], [-0.44, 3.98, 41.81], [-3.53, 1.2, 41.1], [-0.41, 1.2, 41.11], [-5.81, 2.64, 40.76], [-1.97, 5.23, 40.32], [-0.05, 2.87, 40.21], [-3.88, 2.87, 40.2], [-5.8, 0.46, 40.1], [-1.96, 3.06, 39.65], [-4.33, 4.48, 39.15], [-7.27, 4.46, 39.14], [-4.31, 1.78, 38.62], [-7.32, 1.74, 38.63], [-1.96, 0.31, 38.1], [-5.81, 3.18, 37.66], [-0.03, 0.13, 37.57], [-3.87, 0.13, 37.56], [-1.94, 2.52, 37.48], [-5.78, 5.39, 37.03], [-3.43, 3.91, 36.52], [-0.43, 3.96, 36.5], [-3.44, 1.19, 35.97], [-0.43, 1.24, 35.98], [-5.78, 2.67, 35.46], [-1.94, 5.24, 35.01], [-0.03, 2.85, 34.92], [-3.87, 2.85, 34.92], [-5.8, 0.46, 34.83], [-1.96, 3.02, 34.38], [-4.31, 4.5, 33.87], [-7.32, 4.46, 33.86], [-4.31, 1.78, 33.32], [-7.32, 1.74, 33.34], [-1.96, 0.31, 32.81], [-5.81, 3.18, 32.36], [-0.03, 0.13, 32.27], [-3.87, 0.13, 32.27], [-1.94, 2.52, 32.18], [-5.78, 5.39, 31.73], [-3.47, 3.93, 31.28], [-0.42, 3.94, 31.27], [-3.49, 1.27, 30.67], [-0.39, 1.26, 30.67], [-5.79, 2.69, 30.09], [-1.94, 5.23, 29.8], [-0.02, 2.86, 29.57], [-3.88, 2.87, 29.6], [-5.8, 0.47, 29.57], [-1.95, 3.0, 29.1], [-4.1, 4.62, 28.85], [-7.49, 4.6, 28.83], [-4.21, 1.9, 27.79], [-7.36, 1.9, 27.77], [-1.92, 0.39, 27.5], [-5.75, 3.02, 26.33], [0.0, 0.04, 27.23], [-3.88, 0.07, 27.26], [-1.96, 2.65, 26.82], [-5.8, 5.32, 26.78], [-3.59, 4.12, 26.02], [-0.28, 4.01, 25.94]], "largest_force_eV_per_A": 0.072}, "notes_on_the_results": {"warnings": ["PoO₂ relaxed to a volume 10% under that of the measured structure from which it started.", "The comparison with measurements had no search of the whole zone, and took every spin–orbit shift from r²SCAN, so it doesn't test how the edges of PoO₂ are found here."]}, "run_times": ["structure search with the learned potential PET-MAD and D3 (130 atoms): 521 s on 16 vCPUs (AMD EPYC).", "r²SCAN+rVV10 potentials and edges of a bulk crystal in our DFT code, 2 runs (3 to 20 atoms): 3 to 6 s each on 16 vCPUs (AMD EPYC).", "HSE06 band edges of a bulk crystal in our DFT code (3 atoms): 12 s on 16 vCPUs (AMD EPYC).", "HSE06 band edges of a bulk crystal in our DFT code (20 atoms): 21 s on 60 vCPUs (AMD EPYC).", "r²SCAN+rVV10 relaxation of a slab in our DFT code, 4 runs (60 to 130 atoms): 180 to 3,912 s each on 16 vCPUs (AMD EPYC, Intel Xeon).", "r²SCAN+rVV10 single point of a slab in our DFT code, 3 runs (60 to 130 atoms): 98 to 831 s each on 16 vCPUs (AMD EPYC, Intel Xeon).", "HSE06 band edges of PoO₂, at listed points and over the zone, in our DFT code (3 atoms): 7 s on 16 vCPUs (AMD EPYC).", "HSE06 band edges of PoO₂ over the zone, without and with spin–orbit coupling, each started from r²SCAN, in our DFT code (3 atoms): 23 s on 16 vCPUs (Intel Xeon).", "HSE06 band edges of GdGaO₃, at listed points and over the zone, in our DFT code (20 atoms): 14 s on 16 vCPUs (Intel Xeon)."]}